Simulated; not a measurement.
{"formula": "Pd3Ag4Au4", "space_group": "Immm", "property": "plasma frequency and Fermi velocity", "method": {"name": "r²SCAN", "program": "The DFT code and BoltzTraP2 26.3.1", "known_error": "In our tests on 28 metals, its plasma frequencies missed the measured ones by 13% in the median and were mostly too high, most of all in the magnets Fe and FeSn, at 1.7 and 2.6 times the measured."}, "notes": ["BoltzTraP2 interpolated the bands from 1587 irreducible k-points. The sums over the Fermi surface are at 300 K, without spin–orbit coupling. The plasma frequency is Drude's, unscreened. All electrons are taken to have one mean free path λ, which isn't calculated. Correlations that make electrons heavier are left out."], "structure": {"cell": {"a": 2.863, "b": 4.044, "c": 31.582}, "sites": [["Pd", "2a", 0, 0, 0], ["Pd", "4i", 0, 0, 0.3642], ["Ag", "4i", 0, 0, 0.0908], ["Ag", "4i", 0, 0, 0.2735], ["Au", "4i", 0, 0, 0.1804], ["Au", "4i", 0, 0, 0.455]], "relaxed_in": "r²SCAN", "starting_structure": "a calculated one from the Alexandria database"}, "values": {"plasma_frequency_eV": 6.49, "rms_fermi_velocity_1e5_m_per_s": 9.67, "resistivity_times_mean_free_path_1e-16_ohm_m2": 11.7, "lowest_plasma_frequency_eV": 5.9, "highest_plasma_frequency_eV": 7.31, "resistivity_times_mean_free_path_along_best_axis_1e-16_ohm_m2": 8.45, "resistivity_times_mean_free_path_along_worst_axis_1e-16_ohm_m2": 14.7}, "ground_state": {"method": "r²SCAN", "program": "dft", "energy_above_hull_meV_per_atom": 12, "magnetic_order": "none"}, "notes_on_the_results": {"notes": ["The plasma frequency is 7.31 eV along a, 6.16 along c and 5.90 along b, with a root mean square of 6.49. On their own k-mesh, these sums have 0.29 states per eV and atom at the Fermi level.", "The resistivity times λ is 8.45 × 10⁻¹⁶ Ω m² along a, 14.2 along c and 14.7 along b, with a harmonic mean of 11.7."]}, "run_times": {"this_property": ["r²SCAN single point with band energies, 9 runs (11 atoms, 256 k-points): from 12 s (bands at 83 k-points) to 38 s (bands at 529 k-points) on 16 vCPUs (AMD EPYC), summing to 4.1 min.", "BoltzTraP2, band interpolation and Boltzmann transport, 4 runs (11 atoms, 14 bands): from 23 s (276 irreducible k-points) to 33 s (1,587 irreducible k-points) on 4 vCPUs (Intel Xeon), summing to 1.9 min.", "Together these used 74 vCPU-minutes."]}}